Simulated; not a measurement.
{"film": "amorphous In–Zn oxide (In:Zn = 1:5)", "defect": "one N in place of an O", "series": "N atoms in place of O in amorphous In–Zn oxide (In:Zn = 1:5), from site to site", "method": "Plane-wave PAW DFT in our DFT code, at the one k-point (¼, ¼, ¼) and at the film's own fixed lattice. r²SCAN found the structures, with the middle of a smooth cutoff at 330 eV in the searches and then at 540 eV. HSE06, DD-PBE0 and HISS are single points at those structures, at 510 eV. DD-PBE0 has 1/ε∞ = 0.253 of exact exchange, by the film's calculated ε∞, and HISS is a double range-separated hybrid. An even number of electrons was relaxed without spin, and then tested for a lower magnetic state in r²SCAN, but not in the hybrids. \"HSE06, relaxed\" is no single point, but has each structure converged again in HSE06. At each charge DFT relaxed starting structures about the site. Where a first round of those gave a form of the wanted sort, with an even number of electrons, a learned potential proposed more. The lowest form of that sort was taken, which needn't be the lowest in the cell. Where hops were searched, it then settled, step by step, into any lower minimum that it reaches with its charge kept, either over less than 0.2 eV or, if that minimum is no hop away, by a way no higher than its lowest hop. The film wasn't annealed about it. At −1 it's the ion N³⁻ at the chosen O's site, or within 2.5 Å of it. At 0 that N has one hole, and at +1 it's bonded to a neighbouring O, wherever the two then lie. A lone N with two holes, or one that is bonded to several O, wasn't searched. A single hole counts as trapped if two atoms have at least 0.45 of its spin in r²SCAN, by Hirshfeld's moments. r²SCAN tends to spread a hole, and to distort the film too little about it. It may find none where a hybrid would, and the hybrids' single points may bind one too weakly. That, or a missed form, would make the correlation energy U too low. A formation energy has the Fermi level at the same method's conduction edge, counts N from ½N₂ and O from ½O₂ at rest, and has Kumagai and Oba's correction for a charge's images. A level (q/q′) is the Fermi level at which those charges' lowest forms tie. Unless they say otherwise, levels are counted from the same method's conduction edge in the perfect cell, with its atoms at rest, so a positive one is in the band. The valence edge is that cell's highest filled level, and a level under it means that the holes would rather be in the band. Two charges' forms may lie at different places, and what is calculated from both then includes the energy of that move. The edges are from a 2×2×2 mesh through Γ. Electrons that spread over more than a quarter of the atoms are the band's, and give no value. Atoms' charges and spins, lengths and harmonic wavenumbers are r²SCAN's, the last with all but the defect's own atoms held. A free energy adds the ideal gases, those atoms' modes and an O₂'s spin states, less the chosen O's three modes for each O of the film that those atoms include or replace, and no other change in the film's vibrations or edges. To see whether the glass itself had relaxed, each of r²SCAN's forms was undone and relaxed, which can miss a gain. A form one hop away wasn't, and may include one. It's the end of a hop that was recorded, and others may end lower. In, Ga and Zn count as bonded to O, F or N within 2.65, 2.35 and 2.5 Å, and to Cl within 0.35 more. Two anions are bonded within 2.1 Å, or 2.3 with Cl. A metal's count of O leaves out an added O₂. Its bond to O is broken or made if it passes that length by 0.15 Å on both sides. Coordinates are in Å from the middle of the defect's anions, or from the O that has most of a lone hole, as are a form's distances to the chosen site and to other forms. The film's change leaves out any atom that is added or taken out, with its bonds.", "film's_making": "The film is modelled by 6 cubic, periodic and stoichiometric cells of 150 atoms, with no surface and no hydrogen of their own. A learned potential cooled each from a melt, at 30 K/ps from 1,900 to 700 K, at no pressure. Most compositions were cooled more slowly, but those like this one then tend to crystallise. 2 more of this film's cells were dropped for beginning to crystallise. r²SCAN relaxed the cells to zero pressure, though a cube keeps a shear stress of about 1 GPa, and aged them: it put a vacancy (neutral, and +2) or a proton at each O, or a hydride beside each metal atom, relaxed, undid that and relaxed again, and kept any form that was over 0.04 eV lower with no O–O or metal–metal bond. A wider search can still find lower ones. A sputtered or ALD film isn't made so, and its structure may differ.", "known_errors": "At 30 sites of ten such defects in three compositions, r²SCAN's search was repeated with up to twice the starts and other random shakes. Of their 55 forms, 51 kept their energy within 0.05 eV. The other four differed by 0.3 to 0.5 eV (20 to 35% of r²SCAN's mean gap), two each way, so a search can miss a lower form. In cells four times as large, relaxed again in r²SCAN at the lower cutoff and with no new search, 55 formation energies moved by 0.13 eV, and 39 levels by 0.12 (root mean squares; both about 9% of that gap). Those of charged added O, of two holes and of two trapped electrons moved by up to 0.5. At the same structures, 16 r²SCAN levels differed in VASP by 0.04 eV, and 47 formation energies by 0.08 (root mean squares; 3 and 6% of that gap). From each method's conduction edge, 27 two-electron levels of added O, and of N, F or Cl in an O's place, lay on average 0.60 eV higher in r²SCAN than in the RPA with G₀W₀'s edge, and 0.42 higher in HSE06 (20 and 14% of G₀W₀'s gap). DD-PBE0's and HISS's differed from the RPA's by 2 and 4% of it (root mean squares).", "lab_check": "No energy or level of this defect in an amorphous film was compared with a measurement, so those and their trends with composition are unchecked. In crystals, the enthalpies of making Zn₃N₂, GaN and InN from their metals' oxides and N₂, with O₂ given off, were compared with measured ones, at 298 K and with r²SCAN's harmonic modes. HSE06's were 8% too low (0.39 eV for each N; a root mean square), which misses our bar of 0.2 eV, DD-PBE0's 8%, r²SCAN's 6% and HISS's 3%. HSE06's changes between metals were off by 22% of the measured changes, within our bar of 50%. In crystalline ZnO, the (0/−1) level's depth under the conduction edge was compared with a measured optical threshold. HSE06's was 45% too shallow (0.95 eV), which misses our bar of 0.3 eV, r²SCAN's 72%, DD-PBE0's 30% and HISS's 27%, though a threshold can overstate a level's depth. There HSE06 puts most of the neutral form's hole on N, as is observed. The level's change between oxides is unchecked. HSE06's gap of amorphous InGaZnO₄ is 21% under measured ones, and DD-PBE0's and HISS's are 8 to 9% over.", "cell": {"atoms": "In12 Zn60 O78", "side_Å": 12.31, "film's_density_g/cm³": 5.92}, "site": "cell 1, site 131 (InZn3), an O that was chosen at random, apart from its cell's others", "that_O_in_the_perfect_film": {"its_metals_(and_how_many_O_each_has)": "Zn at 1.90 Å (4 O), Zn at 1.91 Å (4 O), Zn at 1.92 Å (4 O), In at 2.30 Å (5 O)", "Bader_charge_e": -1.28, "electron's_potential_energy_over_the_mean_at_O_eV": -0.38, "atoms_within_3.5_Å_of_it_xyz": "O 0.00 0.00 0.00; Zn 1.21 1.25 -0.76; Zn -1.34 1.00 0.92; Zn -0.82 -1.58 -0.73; In 1.77 -1.17 0.89; O 0.82 -2.57 -0.27; O 2.79 -0.06 -0.59; O -1.36 2.65 -0.07; O -0.82 0.87 2.80; O 2.09 2.21 0.86; O -2.67 -1.93 0.11; O 1.82 -0.37 2.83; Zn -0.16 -0.92 3.27; O -0.57 -2.55 2.26"}, "cell's_gap_eV": {"r²SCAN": 0.92, "HSE06": 2.04, "DD-PBE0": 2.76, "HISS": 2.92, "HSE06, relaxed": 2.07}, "calculated_static_permittivity_in_the_correction": 12.1, "charges": [{"charge": "+1", "starting_structures": "33, of which 1 shared their charge with a band, or had no bond to hold it", "it_is": "N bonded to an O", "bonds": ["O–N at 1.561 Å"], "its_anions": [{"atom": "O", "its_metals_(and_how_many_O_each_has)": "Zn at 2.06 Å (4 O), Zn at 2.08 Å (3 O), In at 2.45 Å (6 O)", "Bader_charge_e": -0.87}, {"atom": "N", "its_metals_(and_how_many_O_each_has)": "Zn at 1.97 Å (3 O), Zn at 1.98 Å (3 O), Zn at 2.06 Å (3 O), In at 2.27 Å (4 O)", "Bader_charge_e": -0.94}], "from_the_chosen_site_Å": 1.3, "film's_change": {"furthest_move": "O by 1.01 Å", "move_over_0.5_Å": "1 O and 1 Zn", "bonds_broken": "2 Zn–O", "bonds_made": "1 Zn–O"}, "atoms_within_3.5_Å_xyz": "O -0.19 0.25 0.71; N 0.19 -0.25 -0.71; Zn -1.60 0.57 -0.78; Zn 0.18 -1.34 1.96; Zn 1.23 1.08 -1.74; In 2.08 -1.46 -0.33; Zn -0.63 -1.85 -1.72; O 2.14 -0.69 1.65; In 1.71 1.51 1.61; O -1.15 2.34 -1.41; O 2.35 2.02 -0.32; O -0.42 -2.93 1.01; O 1.04 -2.81 -1.51; O 0.12 3.06 1.48; O 2.94 -0.30 -1.84; O -3.37 0.87 -0.20; Zn -2.97 0.70 1.71", "its_own_atoms'_wavenumbers_cm⁻¹": [716, 554, 483, 408, 291, 262], "formation_energy_eV": {"r²SCAN": 5.53, "HSE06": 5.73, "DD-PBE0": 6.07, "HISS": 6.4, "HSE06, relaxed": 5.73}, "of_which_the_images'_correction_in_r²SCAN_eV": 0.1, "to_add_for_a_free_energy_eV": {"against": "1 bar of N₂ and 0.2 bar of O₂", "100 °C": -0.09}}, {"charge": "0", "starting_structures": "8, of which 1 shared their charge with a band, or had no bond to hold it", "its_anions": [{"atom": "N", "its_metals_(and_how_many_O_each_has)": "Zn at 1.89 Å (3 O), Zn at 1.90 Å (3 O), Zn at 1.91 Å (3 O), In at 2.25 Å (4 O)", "Bader_charge_e": -1.31, "spin": 0.41}], "atoms_with_at_least_0.1_of_the_hole's_spin": [{"atom": "N", "its_metals_(and_how_many_O_each_has)": "Zn at 1.89 Å (3 O), Zn at 1.90 Å (3 O), Zn at 1.91 Å (3 O), In at 2.25 Å (4 O)", "Bader_charge_e": -1.31, "spin": 0.41, "is_the_defect's_own_atom": true}, {"atom": "O", "its_metals_(and_how_many_O_each_has)": "Zn at 1.98 Å (3 O), Zn at 1.99 Å (4 O), Zn at 2.08 Å (5 O), In at 2.10 Å (4 O)", "Bader_charge_e": -1.21, "spin": 0.17, "from_the_first_Å": 2.65, "is_the_defect's_own_atom": false}], "from_the_chosen_site_Å": 0.06, "film's_change": {"furthest_move": "Zn by 0.10 Å"}, "atoms_within_3.5_Å_xyz": "N 0.00 0.00 0.00; Zn 1.19 1.22 -0.82; Zn -0.88 -1.50 -0.77; Zn -1.42 0.92 0.89; In 1.75 -1.10 0.88; O 0.75 -2.52 -0.28; O 2.85 -0.05 -0.60; O -1.39 2.60 -0.06; O -0.86 0.86 2.77; O 2.07 2.21 0.85; O -2.73 -1.94 0.11; Zn -0.19 -0.93 3.25; O 1.80 -0.38 2.87; O -0.63 -2.57 2.28", "formation_energy_eV": {"r²SCAN": 4.52, "HSE06": 4.87, "DD-PBE0": 4.89, "HISS": 5.14}}, {"charge": "−1", "starting_structures": "23", "it_is": "a nitride ion", "its_anions": [{"atom": "N", "its_metals_(and_how_many_O_each_has)": "Zn at 1.87 Å (3 O), Zn at 1.87 Å (3 O), Zn at 1.88 Å (3 O), In at 2.19 Å (4 O)", "Bader_charge_e": -1.5}], "from_the_chosen_site_Å": 0.03, "film's_change": {"furthest_move": "Zn by 0.14 Å"}, "atoms_within_3.5_Å_xyz": "N 0.00 0.00 0.00; Zn 1.17 1.22 -0.80; Zn -1.29 0.99 0.93; Zn -0.81 -1.50 -0.80; In 1.68 -1.12 0.84; O 0.78 -2.64 -0.27; O 2.86 -0.06 -0.59; O -1.46 2.70 0.01; O -0.87 0.89 2.87; O 2.11 2.22 0.89; O -2.74 -1.97 0.13; Zn -0.18 -0.92 3.26; O 1.80 -0.39 2.87", "its_own_atoms'_wavenumbers_cm⁻¹": [700, 668, 410], "highest_filled_Kohn–Sham_level,_where_it's_over_the_valence_edge_and_lies_at_the_defect,_from_the_conduction_edge_eV": {"HSE06": -1.31, "DD-PBE0": -2.03, "HISS": -2.09, "HSE06, relaxed": -1.38}, "formation_energy_eV": {"r²SCAN": 4.15, "HSE06": 3.98, "DD-PBE0": 3.68, "HISS": 3.8, "HSE06, relaxed": 3.95}, "of_which_the_images'_correction_in_r²SCAN_eV": 0.13, "to_add_for_a_free_energy_eV": {"against": "1 bar of N₂ and 0.2 bar of O₂", "100 °C": -0.05}}], "between_the_charges'_forms_in_r²SCAN_Å": {"+1 and 0": 1.3, "+1 and −1": 1.3, "0 and −1": 0.1}, "levels_from_the_conduction_edge_eV": {"(+1/−1)": {"r²SCAN": -0.69, "HSE06": -0.87, "DD-PBE0": -1.19, "HISS": -1.3, "HSE06, relaxed": -0.89}, "(+1/0)": {"r²SCAN": -1.0, "HSE06": -0.86, "DD-PBE0": -1.17, "HISS": -1.26}, "(0/−1)": {"r²SCAN": -0.38, "HSE06": -0.89, "DD-PBE0": -1.21, "HISS": -1.34}}, "those_levels_over_the_valence_edge_eV": {"(+1/−1)": {"r²SCAN": 0.23, "HSE06": 1.17, "DD-PBE0": 1.57, "HISS": 1.62, "HSE06, relaxed": 1.18}, "(+1/0)": {"r²SCAN": -0.09, "HSE06": 1.18, "DD-PBE0": 1.58, "HISS": 1.66}, "(0/−1)": {"r²SCAN": 0.54, "HSE06": 1.16, "DD-PBE0": 1.55, "HISS": 1.59}}, "correlation_energy_U,_the_second_electron's_level_less_the_first's_eV": {"r²SCAN": 0.63, "HSE06": -0.02, "DD-PBE0": -0.04, "HISS": -0.08}, "stablest_of_these_charges_at_the_conduction_edge,_before_any_hop": {"r²SCAN": "−1", "HSE06": "−1", "DD-PBE0": "−1", "HISS": "−1", "HSE06, relaxed": "−1"}, "those_methods_agree_on_it": true, "notes": ["At charge 0, relaxing in HSE06 led to another structure, with a move of 0.7 Å, so that has no value.", "In r²SCAN the level (+1/0) is under the valence edge, so that charge's holes would rather be in the band."], "note_on_the_runs": "A run of rough relaxations has up to four, with the time of all and the steps of the longest.", "run_times": ["rough r²SCAN relaxations of a search, in our DFT code, 27 runs (150 atoms): 77 to 917 s each on 4 vCPUs (AMD EPYC, Intel Xeon).", "relaxations with a learned potential, and not DFT, 2 runs (150 atoms): 5 s each on one shared H100.", "r²SCAN relaxation and single point, in our DFT code, 3 runs (150 atoms): 122 to 292 s each on 8 vCPUs (AMD EPYC, Intel Xeon).", "single points in HSE06, DD-PBE0, HISS, with the search for lower states, in our DFT code, 3 runs (150 atoms): 39 to 159 s each on one H100.", "HSE06 relaxation and single point, in our DFT code, 3 runs (150 atoms): 23 to 56 s each on one H100.", "r²SCAN force constants by finite differences, in our DFT code, 3 runs (150 atoms): 139 to 636 s each on 8 vCPUs (AMD EPYC, Intel Xeon).", "the molecule N₂ in each method, with its modes, in our DFT code (2 atoms): 181 s on 8 vCPUs (AMD EPYC).", "the molecule O₂ in each method, in our DFT code (2 atoms): 44 s on one H200.", "rough r²SCAN relaxations of a search, in our DFT code (150 atoms): 7 s on one H200.", "r²SCAN relaxation and single point, in our DFT code (150 atoms): 10 s on one H200.", "single points in HSE06, DD-PBE0, HISS, with the search for lower states, in our DFT code (150 atoms): 33 s on one H200.", "HSE06 relaxation and single point, in our DFT code (150 atoms): 16 s on one H200.", "single points in r²SCAN, HSE06, DD-PBE0, HISS, with the search for lower states, in our DFT code (150 atoms): 91 s on one H200.", "single points in HSE06, with the search for lower states, in our DFT code (150 atoms): 30 s on one H200."]}